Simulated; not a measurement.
{"formula": "Bi2Ge2Te5", "space_group": "R3m", "property": "lattice thermal conductivity", "of": {"temperature_K": 300}, "method": {"name": "the phonons' Boltzmann equation with three-phonon, four-phonon and isotope scattering, and wave-like tunnelling between branches, on forces from r²SCAN+rVV10", "program": "The DFT code, phono3py 4.13 and FourPhonon 1.3, with our own scripts for the force constants", "known_error": "In our test of r²SCAN+rVV10 near 300 K on 14 crystals of layers or chains, and none of molecules, it was typically a factor of 1.4 from the measured value, and mostly too high."}, "notes": ["The crystal is taken as perfectly ordered, and any mixing of its elements on one kind of site, as in a solid solution, would usually lower the conductivity, and greatly if their masses differ widely.", "The conductivity is a mean over directions, for the perfect lattice as it is at 0 K, whether or not that survives to this temperature.", "The force constants were fitted to the forces in 158 randomly displaced supercells, with Born charges found by perturbation theory with r²SCAN.", "Across weak bonds the value is the least sure: in three layered crystals, other random supercells moved it by 11 to 24%, and the ratio of the best direction to the worst by up to 37%.", "The strongest bonds set the cubic forces' share, which says little of a loosely held atom.", "The carriers' medians are weighted by the heat that each mode carries, and that of the free path needn't be the product of the other two. These medians follow whichever modes still carry the heat, so more scattering can raise them.", "The carriers' speed along a direction is only its part that way, and the figures that name no direction are of the mean.", "Branches are counted from the lowest at each wavevector.", "The phonons' mesh has 1,089 wavevectors, and a listed mode's share of the heat is that of all its equivalent wavevectors together. The modes nearest Γ also stand for the longer waves that the mesh misses, so their shares, and those of the lowest frequencies, depend on the mesh.", "Tunnelling between branches is in the conductivity, and is left out of the shares of the heat and of the medians.", "The grains' walls are taken to scatter every phonon. The values by axis within one grain have the bulk crystal's tunnelling.", "An element's sites are numbered in the order in which the structure lists them.", "Wavevectors q are in the reciprocal axes of the conventional cell.", "The vibrations are calculated without spin–orbit coupling, which can shift them with such heavy atoms.", "The remaining notes are on the crystal's structure and ground state.", "Without spin–orbit coupling, the gap in r²SCAN+rVV10 of a compound of Pb, Bi or Po can be far wider than the real one, as it is in PbTe and Bi₂Te₃.", "With spin–orbit coupling a gap in r²SCAN+rVV10 is usually too narrow, so it needn't be nearer the real one than the gap without."], "caution": "The crystal's structure or ground state is in some doubt; see the notes after the results.", "structure": {"cell": {"a": 4.264, "c": 54.364}, "sites": [["Bi", "3a", 0, 0, 0], ["Bi", "3a", 0, 0, 0.4108], ["Ge", "3a", 0, 0, 0.1944], ["Ge", "3a", 0, 0, 0.5936], ["Te", "3a", 0, 0, 0.1099], ["Te", "3a", 0, 0, 0.2999], ["Te", "3a", 0, 0, 0.5025], ["Te", "3a", 0, 0, 0.7045], ["Te", "3a", 0, 0, 0.9013]], "relaxed_in": "r²SCAN+rVV10", "starting_structure": "a calculated one from the Alexandria database"}, "values": {"conductivity_W_per_m_K": 1.4, "conductivity_by_axis_W_per_m_K": {"a": 1.9, "b": 1.9, "c": 0.37}, "isotopically_pure_conductivity_W_per_m_K": 1.4, "conductivity_in_100_nm_grains_W_per_m_K": 1.1, "conductivity_by_axis_within_one_100_nm_grain_W_per_m_K": {"a": 1.6, "b": 1.6, "c": 0.23}, "frequency_below_which_heat_is_carried_in_100_nm_grains_cm-1": {"50%": 42, "90%": 91}, "percent_of_heat_by_the_lowest_three_branches_in_100_nm_grains": 45, "lattice_thermal_diffusivity_mm2_per_s": 1.1, "isochoric_heat_capacity_MJ_per_m3_K": 1.28, "heat_carriers": {"median_free_path_nm": 14, "median_speed_km_per_s": 1.1, "median_lifetime_ps": 13, "percent_of_heat_capacity_that_carries_half_the_heat": 3.2}, "heat_carriers_along_the_best_direction": {"median_speed_km_per_s": 0.91, "median_lifetime_ps": 12, "percent_of_heat_capacity_that_carries_half_the_heat": 2.4}, "heat_carriers_along_the_worst_direction": {"median_speed_km_per_s": 1.2, "median_lifetime_ps": 90, "percent_of_heat_capacity_that_carries_half_the_heat": 0.04}, "frequency_below_which_heat_is_carried_cm-1": {"50%": 35, "90%": 79}, "percent_of_heat_by_frequency_cm-1": {"0 to 20": 21, "20 to 40": 35, "40 to 60": 25, "60 to 80": 9, "80 to 100": 2, "100 to 120": 2, "120 to 140": 2, "over 140": 3}, "percent_of_heat_by_branch": {"1": 18, "2": 15, "3": 20, "4": 7, "5": 8, "6": 6, "7 to 27": 27}, "modes_that_carry_the_most_heat": [{"branch": 3, "at": "q = (0, 1/11, 1/3)", "equivalent_wavevectors": 6, "frequency_cm-1": 23, "speed_km_per_s": 2.0, "lifetime_ps": 37, "percent_of_heat": 2.0}, {"branch": 3, "at": "q = (1/11, 0, 0)", "equivalent_wavevectors": 6, "frequency_cm-1": 23, "speed_km_per_s": 2.0, "lifetime_ps": 35, "percent_of_heat": 1.9}, {"branch": 1, "at": "q = (1/11, 0, 1/3)", "equivalent_wavevectors": 6, "frequency_cm-1": 13, "speed_km_per_s": 1.5, "lifetime_ps": 56, "percent_of_heat": 1.6}, {"branch": 1, "at": "q = (1/11, 0, 0)", "equivalent_wavevectors": 6, "frequency_cm-1": 13, "speed_km_per_s": 1.5, "lifetime_ps": 46, "percent_of_heat": 1.5}, {"branch": 3, "at": "q = (0, 0, 1/3)", "equivalent_wavevectors": 2, "frequency_cm-1": 5, "speed_km_per_s": 2.4, "lifetime_ps": 340, "percent_of_heat": 1.5}, {"branch": 2, "at": "q = (1/11, 0, 1/3)", "equivalent_wavevectors": 6, "frequency_cm-1": 13, "speed_km_per_s": 1.7, "lifetime_ps": 31, "percent_of_heat": 1.2}, {"branch": 2, "at": "q = (1/11, 0, 0)", "equivalent_wavevectors": 6, "frequency_cm-1": 13, "speed_km_per_s": 1.8, "lifetime_ps": 24, "percent_of_heat": 1.2}, {"branch": 1, "at": "q = (1/11, 0, 2/3)", "equivalent_wavevectors": 6, "frequency_cm-1": 13, "speed_km_per_s": 1.4, "lifetime_ps": 56, "percent_of_heat": 1.1}], "heat_capacity_weighted_anharmonic_linewidth_percent_of_frequency": 1.8, "cubic_forces_at_classical_thermal_displacements_percent_of_harmonic": 21, "four_phonon_percent_of_heat_carrying_phonons_scattering": 10, "tunnelling_percent_of_conductivity": 6}, "ground_state": {"method": "r²SCAN+rVV10", "program": "dft", "energy_above_hull_meV_per_atom": 48, "magnetic_order": "none"}, "notes_on_the_results": {"notes": ["The conductivity would be 12% higher without four-phonon scattering, and 5% lower in the relaxation-time approximation.", "Tunnelling isn't calculated again for the mean values without four-phonon scattering, with one isotope of each element and in grains, but is held at 0.09 W/(m K).", "By the fitted force constants, the lowest optical mode at Γ is 25 cm⁻¹, moving the atoms mostly perpendicular to c, with 53% of its kinetic energy on Te (29% on Te3 and 11% on Te5), 26% on Ge (19% on Ge1) and 22% on Bi (16% on Bi2); and the lowest mode of the waves that double the cell, at q = (0, 0, 3/2), is 9 cm⁻¹, moving the atoms mostly perpendicular to c, with 51% of its kinetic energy on Te (12% on Te2 and 12% on Te4) and 40% on Bi (22% on Bi1 and 18% on Bi2). Under 40 cm⁻¹ the fit can be off by tens of cm⁻¹, and can hide a weak instability.", "A separate calculation of its harmonic spectrum, by frozen waves, found no imaginary mode at its own wavevectors.", "The remaining notes are on the crystal's structure and ground state.", "Another structure of this formula, one from the Materials Project in space group P-3m1, lies 12 meV per atom below the crystal."]}, "run_times": {"this_property": ["Drawing of randomly displaced supercells: 1 s on 4 vCPUs (Intel Xeon).", "r²SCAN+rVV10 single point, 162 runs: from 23 s (27 atoms, 36 k-points) to 77 s (45 atoms, 24 k-points) on 16 vCPUs (AMD EPYC), summing to 1.9 h.", "r²SCAN DFPT permittivity and Born charges with their ground state (9 atoms, 169 k-points, 1,728-point k-mesh for the density and further k-points of its own for the field's response): 10 min on 16 vCPUs (AMD EPYC).", "phono3py and FourPhonon, phonon Boltzmann transport with three-phonon scattering and randomly sampled four-phonon processes, after a fit of force constants to given forces (9 atoms, 1,089 three-phonon q-points): 5.8 min on 16 vCPUs (AMD EPYC).", "Together these used 35 vCPU-hours."]}}